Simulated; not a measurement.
{"formula": "Ni7PtAs2", "space_group": "I4/mmm", "property": "magnetocrystalline anisotropy and orbital moments", "method": {"name": "r²SCAN with spin–orbit coupling, in the projected form, by second variation, summed by tetrahedra", "program": "dft", "known_error": "On 20 ferromagnetic metals in our tests, given their measured structures and orders, it had the measured easy direction for 16 and the anisotropy constant within a factor of two for 10, but another order can reverse its sign. r²SCAN has no unique form for spins that can tilt. On 60 random magnets with small cells, in the DFT code but with smearing, older PAW data and coarser k-meshes, the spin–orbit part in its multicollinear form, which we trust less, differed from the projected form's by a median of 21%, and had the other sign for 6. In the projected form, second variation came within 10% of self-consistent runs for 56 of the 58 of those that had both."}, "notes": ["With so heavy an element, second variation can be a third off a self-consistent result.", "The anisotropy is for 0 K, and includes the dipolar energy. We haven't tested the orbital moments against measurements.", "The remaining notes are on the crystal's structure and ground state.", "r²SCAN can give a metal moments that are too large, or that the real one lacks, and can choose the wrong order."], "structure": {"cell": {"a": 3.638, "c": 19.066}, "sites": [["Ni", "2a", 0, 0, 0], ["Ni", "4d", 0, 0.5, 0.25], ["Ni", "8g", 0, 0.5, 0.0961], ["Pt", "2b", 0, 0, 0.5], ["As", "4e", 0, 0, 0.1717]], "relaxed_in": "r²SCAN", "starting_structure": "a calculated one from the Alexandria database"}, "values": {"anisotropy_constant_MJ_per_m3": 0.15, "anisotropy_energy_meV_per_magnetic_atom": 0.12, "easy_axis": "a", "hard_axis": "[0 1 0.18]", "direction_is_clear_of_the_k_point_error": true, "orbital_moments_μB": {"spins along a": {"Ni1": 0.01, "Ni3": -0.005}, "spins along [0 1 −0.20]": {"Ni1": 0.006, "Ni3": 0.001}}}, "ground_state": {"method": "r²SCAN", "program": "dft", "energy_above_hull_meV_per_atom": 66, "magnetic_order": "antiferromagnetic"}, "notes_on_the_results": {"notes": ["In the calculated order, spins are opposed in half of the Ni1–Ni1 pairs at 3.64 Å and in all at 5.14 Å. An element's sites are numbered as they come in the structure. The real crystal's pattern can be another.", "Spin–orbit coupling is added to the collinear state by second variation. In r²SCAN the spin moments within atomic spheres are Ni1 ±0.61 μB.", "The easiest direction is a. Spins along [0 1 −0.20] cost 0.118 meV per magnetic atom more, and along [0 1 0.18], the hardest, 0.294. The barrier between the first two is K = 0.149 MJ/m³, to within about 0.051 from the k-points and how they are summed. The order has less symmetry than the crystal, and this is for the domain whose spins are reversed by the shortest step along b and kept by that along a.", "In meV per magnetic atom, the energy along [0 1 −0.20] less that along a is made of +0.198 from spin–orbit coupling in second variation with smearing, −0.081 from removing the smearing and +0.001 from the dipolar fields between the atoms (without a sample's shape). Half the change in each element's spin–orbit energy is Ni +0.093, Pt +0.119, As −0.006. That splits what two elements cause together equally between them, and would add up to the first part if second order were exact.", "Orbital moments are means over a site's atoms, projected on orthogonalised (Löwdin) atomic orbitals, in second variation, and positive where parallel to the atom's spin.", "The dipolar part is summed over the spin density of the run without spin–orbit coupling. It leaves out each atom's field on itself, taking an atom to be all the points that lie nearest to it.", "In its projected form, r²SCAN sees the spin density only along the direction that is being tested, so a tilt of the spins away from that direction has no exchange field.", "The finest k-mesh has 1,600 points. The directions' energies are summed on it by tetrahedra, which have no smearing but converge more slowly with the k-mesh. The density, the spin and orbital moments and the elements' shares have a Gaussian smearing of 0.1 eV. The PAW data and the cutoff, of 627 eV, are the defaults of the DFT code.", "The remaining notes are on the crystal's structure and ground state.", "Spin–orbit coupling takes the ground state's largest spin moment from 0.56 to 0.22 μB."]}, "run_times": {"this_property": ["r²SCAN single point (20 atoms, 200 k-points, spin-polarised): 47 s on 16 vCPUs (Intel Xeon).", "NumPy and SciPy, dipolar sum over the spin density: 7 s on 16 vCPUs (Intel Xeon).", "r²SCAN single point with force-theorem magnetic anisotropy, continued from the converged state (20 atoms, 200 k-points, 1,600-point k-mesh for the non-self-consistent bands, spin-polarised): 11 min on 16 vCPUs (Intel Xeon).", "Together these used 3.2 vCPU-hours."]}}